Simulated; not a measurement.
{"formula": "Gd4Zr3O12", "space_group": "P-1", "property": "shifts of the vibrations at Γ with pressure", "method": {"name": "harmonic modes at Γ, from force constants by displacements in r²SCAN, in cells with 2% less and more volume, with the shape and atoms relaxed, in the same magnetic order", "program": "The DFT code, with our own scripts for the modes and their slopes", "known_error": "We haven't tested a magnet's slopes against measurement, but in 14 insulators without moments, half of 62 measured slopes, all under 10 cm⁻¹ per GPa, were met within 0.4."}, "notes": ["A Grüneisen parameter is −d ln ν/d ln V, and a slope is that times the frequency over the bulk modulus, both at zero pressure and 0 K.", "In our tests, two codes' Grüneisen parameters differed by up to 0.15 for lines above 170 cm⁻¹, and mostly by up to 0.4 for those from 90 to 150, and none under 90 was compared. For a line near 90 cm⁻¹ that pressure softens fast, they were −5.9 and −4.4.", "Polar modes are taken at their transverse frequencies.", "The cell's angles change too, so the axes' changes needn't add up to the volume's.", "The remaining notes are on the crystal's structure and ground state.", "The gap in r²SCAN is typically 20 to 30% too narrow, by our tests.", "r²SCAN can choose the wrong magnetic order, or give one to a crystal that really has none."], "caution": "The crystal's structure or ground state is in some doubt; see the notes after the results.", "structure": {"cell": {"a": 6.37, "b": 6.435, "c": 6.637, "alpha": 99.89, "beta": 98.14, "gamma": 99.84}, "sites": [["Gd", "2i", 0.3005, 0.1345, 0.6091], ["Gd", "2i", 0.3849, 0.6997, 0.8665], ["Zr", "1a", 0, 0, 0], ["Zr", "2i", 0.1525, 0.601, 0.3321], ["O", "2i", 0.0153, 0.6805, 0.8766], ["O", "2i", 0.0785, 0.9069, 0.2991], ["O", "2i", 0.1688, 0.4316, 0.5743], ["O", "2i", 0.312, 0.0637, 0.9406], ["O", "2i", 0.4077, 0.8094, 0.5629], ["O", "2i", 0.4126, 0.5841, 0.1814]], "relaxed_in": "r²SCAN", "starting_structure": "a guess, made by putting other elements into another crystal's structure, and relaxing or resizing it with learned potentials"}, "values": {"highest_mode_slope_cm-1_per_GPa": 4.2, "highest_mode_gruneisen_parameter": 0.99, "least_gruneisen_parameter_of_modes_from_50_cm-1": -0.5, "modes": [{"frequency_cm-1": 102, "symmetry": "Ag", "allowed_in": "Raman", "gruneisen_parameter": 0.3, "slope_cm-1_per_GPa": 0.2, "kinetic_energy_and_motion": "Gd 75%, Zr 17%"}, {"frequency_cm-1": 102, "symmetry": "Au", "allowed_in": "infrared", "gruneisen_parameter": 1.8, "slope_cm-1_per_GPa": 1.1, "kinetic_energy_and_motion": "Gd 73%, Zr 20%"}, {"frequency_cm-1": 112, "symmetry": "Ag", "allowed_in": "Raman", "gruneisen_parameter": 1.1, "slope_cm-1_per_GPa": 0.8, "kinetic_energy_and_motion": "Gd 85%"}, {"frequency_cm-1": 119, "symmetry": "Ag", "allowed_in": "Raman", "gruneisen_parameter": 2.3, "slope_cm-1_per_GPa": 1.7, "kinetic_energy_and_motion": "Gd 92%"}, {"frequency_cm-1": 123, "symmetry": "Au", "allowed_in": "infrared", "gruneisen_parameter": -0.5, "slope_cm-1_per_GPa": -0.3, "kinetic_energy_and_motion": "Gd 58%, O 28%"}, {"frequency_cm-1": 127, "symmetry": "Au", "allowed_in": "infrared", "gruneisen_parameter": 2.1, "slope_cm-1_per_GPa": 1.6, "kinetic_energy_and_motion": "Gd 58%, Zr 38%"}, {"frequency_cm-1": 131, "symmetry": "Ag", "allowed_in": "Raman", "gruneisen_parameter": 1.5, "slope_cm-1_per_GPa": 1.2, "kinetic_energy_and_motion": "Gd 86%"}, {"frequency_cm-1": 136, "symmetry": "Au", "allowed_in": "infrared", "gruneisen_parameter": 0.1, "slope_cm-1_per_GPa": 0.1, "kinetic_energy_and_motion": "Gd 43%, O 37%, Zr 20%"}, {"frequency_cm-1": 154, "symmetry": "Ag", "allowed_in": "Raman", "gruneisen_parameter": 1.3, "slope_cm-1_per_GPa": 1.2, "kinetic_energy_and_motion": "Gd 80%"}, {"frequency_cm-1": 169, "symmetry": "Au", "allowed_in": "infrared", "gruneisen_parameter": 1.2, "slope_cm-1_per_GPa": 1.2, "kinetic_energy_and_motion": "Zr 65%, Gd 26%"}, {"frequency_cm-1": 171, "symmetry": "Ag", "allowed_in": "Raman", "gruneisen_parameter": 1.52, "slope_cm-1_per_GPa": 1.6, "kinetic_energy_and_motion": "Gd 71%, Zr 23%"}, {"frequency_cm-1": 179, "symmetry": "Ag", "allowed_in": "Raman", "gruneisen_parameter": 1.49, "slope_cm-1_per_GPa": 1.6, "kinetic_energy_and_motion": "Gd 50%, Zr 29%, O 22%"}, {"frequency_cm-1": 183, "symmetry": "Au", "allowed_in": "infrared", "gruneisen_parameter": 1.11, "slope_cm-1_per_GPa": 1.2, "kinetic_energy_and_motion": "Zr 43%, Gd 39%, O 17%"}, {"frequency_cm-1": 193, "symmetry": "Au", "allowed_in": "infrared", "gruneisen_parameter": 2.09, "slope_cm-1_per_GPa": 2.5, "kinetic_energy_and_motion": "Gd 45%, O 33%, Zr 22%"}, {"frequency_cm-1": 205, "symmetry": "Au", "allowed_in": "infrared", "gruneisen_parameter": 1.26, "slope_cm-1_per_GPa": 1.6, "kinetic_energy_and_motion": "Zr 50%, Gd 30%, O 20%"}, {"frequency_cm-1": 217, "symmetry": "Ag", "allowed_in": "Raman", "gruneisen_parameter": 1.34, "slope_cm-1_per_GPa": 1.8, "kinetic_energy_and_motion": "Zr 48%, O 30%, Gd 23%"}, {"frequency_cm-1": 231, "symmetry": "Au", "allowed_in": "infrared", "gruneisen_parameter": 0.93, "slope_cm-1_per_GPa": 1.3, "kinetic_energy_and_motion": "O 46%, Zr 43%"}, {"frequency_cm-1": 244, "symmetry": "Ag", "allowed_in": "Raman", "gruneisen_parameter": 1.41, "slope_cm-1_per_GPa": 2.1, "kinetic_energy_and_motion": "Zr 50%, O 37%"}, {"frequency_cm-1": 263, "symmetry": "Au", "allowed_in": "infrared", "gruneisen_parameter": 1.81, "slope_cm-1_per_GPa": 2.9, "kinetic_energy_and_motion": "O 60%, Zr 27%"}, {"frequency_cm-1": 265, "symmetry": "Au", "allowed_in": "infrared", "gruneisen_parameter": 1.9, "slope_cm-1_per_GPa": 3.0, "kinetic_energy_and_motion": "Zr 46%, O 44%"}, {"frequency_cm-1": 277, "symmetry": "Ag", "allowed_in": "Raman", "gruneisen_parameter": 1.79, "slope_cm-1_per_GPa": 3.0, "kinetic_energy_and_motion": "O 89%"}, {"frequency_cm-1": 287, "symmetry": "Au", "allowed_in": "infrared", "gruneisen_parameter": 1.36, "slope_cm-1_per_GPa": 2.4, "kinetic_energy_and_motion": "O 64%, Zr 33%"}, {"frequency_cm-1": 287, "symmetry": "Ag", "allowed_in": "Raman", "gruneisen_parameter": 1.84, "slope_cm-1_per_GPa": 3.2, "kinetic_energy_and_motion": "O 81%, Zr 15%"}, {"frequency_cm-1": 297, "symmetry": "Ag", "allowed_in": "Raman", "gruneisen_parameter": 1.51, "slope_cm-1_per_GPa": 2.7, "kinetic_energy_and_motion": "O 69%, Zr 24%"}, {"frequency_cm-1": 314, "symmetry": "Au", "allowed_in": "infrared", "gruneisen_parameter": 2.44, "slope_cm-1_per_GPa": 4.6, "kinetic_energy_and_motion": "O 82%"}, {"frequency_cm-1": 315, "symmetry": "Ag", "allowed_in": "Raman", "gruneisen_parameter": 1.5, "slope_cm-1_per_GPa": 2.9, "kinetic_energy_and_motion": "O 94%"}, {"frequency_cm-1": 325, "symmetry": "Au", "allowed_in": "infrared", "gruneisen_parameter": 1.9, "slope_cm-1_per_GPa": 3.8, "kinetic_energy_and_motion": "O 89%; stretches Zr–O"}, {"frequency_cm-1": 336, "symmetry": "Au", "allowed_in": "infrared", "gruneisen_parameter": 2.27, "slope_cm-1_per_GPa": 4.6, "kinetic_energy_and_motion": "O 91%"}, {"frequency_cm-1": 340, "symmetry": "Ag", "allowed_in": "Raman", "gruneisen_parameter": 1.34, "slope_cm-1_per_GPa": 2.8, "kinetic_energy_and_motion": "O 90%"}, {"frequency_cm-1": 341, "symmetry": "Au", "allowed_in": "infrared", "gruneisen_parameter": 1.39, "slope_cm-1_per_GPa": 2.9, "kinetic_energy_and_motion": "O 87%"}, {"frequency_cm-1": 352, "symmetry": "Ag", "allowed_in": "Raman", "gruneisen_parameter": 1.78, "slope_cm-1_per_GPa": 3.8, "kinetic_energy_and_motion": "O 95%"}, {"frequency_cm-1": 365, "symmetry": "Au", "allowed_in": "infrared", "gruneisen_parameter": 1.36, "slope_cm-1_per_GPa": 3.0, "kinetic_energy_and_motion": "O 77%, Zr 22%"}, {"frequency_cm-1": 376, "symmetry": "Au", "allowed_in": "infrared", "gruneisen_parameter": 1.59, "slope_cm-1_per_GPa": 3.6, "kinetic_energy_and_motion": "O 95%"}, {"frequency_cm-1": 379, "symmetry": "Ag", "allowed_in": "Raman", "gruneisen_parameter": 1.21, "slope_cm-1_per_GPa": 2.8, "kinetic_energy_and_motion": "O 90%; stretches Zr–O"}, {"frequency_cm-1": 384, "symmetry": "Au", "allowed_in": "infrared", "gruneisen_parameter": 1.37, "slope_cm-1_per_GPa": 3.2, "kinetic_energy_and_motion": "O 86%; stretches Zr–O"}, {"frequency_cm-1": 387, "symmetry": "Ag", "allowed_in": "Raman", "gruneisen_parameter": 1.39, "slope_cm-1_per_GPa": 3.3, "kinetic_energy_and_motion": "O 97%"}, {"frequency_cm-1": 405, "symmetry": "Au", "allowed_in": "infrared", "gruneisen_parameter": 1.14, "slope_cm-1_per_GPa": 2.8, "kinetic_energy_and_motion": "O 97%; stretches Zr–O"}, {"frequency_cm-1": 409, "symmetry": "Ag", "allowed_in": "Raman", "gruneisen_parameter": 1.23, "slope_cm-1_per_GPa": 3.1, "kinetic_energy_and_motion": "O 97%"}, {"frequency_cm-1": 411, "symmetry": "Au", "allowed_in": "infrared", "gruneisen_parameter": 1.28, "slope_cm-1_per_GPa": 3.2, "kinetic_energy_and_motion": "O 89%; stretches Zr–O"}, {"frequency_cm-1": 426, "symmetry": "Ag", "allowed_in": "Raman", "gruneisen_parameter": 1.07, "slope_cm-1_per_GPa": 2.8, "kinetic_energy_and_motion": "O 99%"}, {"frequency_cm-1": 448, "symmetry": "Ag", "allowed_in": "Raman", "gruneisen_parameter": 1.31, "slope_cm-1_per_GPa": 3.6, "kinetic_energy_and_motion": "O 93%"}, {"frequency_cm-1": 469, "symmetry": "Ag", "allowed_in": "Raman", "gruneisen_parameter": 1.32, "slope_cm-1_per_GPa": 3.8, "kinetic_energy_and_motion": "O 96%; stretches Zr–O"}, {"frequency_cm-1": 473, "symmetry": "Au", "allowed_in": "infrared", "gruneisen_parameter": 1.62, "slope_cm-1_per_GPa": 4.6, "kinetic_energy_and_motion": "O 97%; stretches Zr–O"}, {"frequency_cm-1": 480, "symmetry": "Ag", "allowed_in": "Raman", "gruneisen_parameter": 1.85, "slope_cm-1_per_GPa": 5.4, "kinetic_energy_and_motion": "O 99%; stretches Zr–O"}, {"frequency_cm-1": 495, "symmetry": "Au", "allowed_in": "infrared", "gruneisen_parameter": 1.47, "slope_cm-1_per_GPa": 4.4, "kinetic_energy_and_motion": "O 98%; stretches Zr–O"}, {"frequency_cm-1": 511, "symmetry": "Au", "allowed_in": "infrared", "gruneisen_parameter": 1.38, "slope_cm-1_per_GPa": 4.3, "kinetic_energy_and_motion": "O 98%; stretches Zr–O"}, {"frequency_cm-1": 512, "symmetry": "Ag", "allowed_in": "Raman", "gruneisen_parameter": 1.33, "slope_cm-1_per_GPa": 4.1, "kinetic_energy_and_motion": "O 99%; stretches Zr–O"}, {"frequency_cm-1": 541, "symmetry": "Ag", "allowed_in": "Raman", "gruneisen_parameter": 1.5, "slope_cm-1_per_GPa": 4.9, "kinetic_energy_and_motion": "O 100%; stretches Zr–O"}, {"frequency_cm-1": 555, "symmetry": "Au", "allowed_in": "infrared", "gruneisen_parameter": 1.08, "slope_cm-1_per_GPa": 3.6, "kinetic_energy_and_motion": "O 97%"}, {"frequency_cm-1": 563, "symmetry": "Au", "allowed_in": "infrared", "gruneisen_parameter": 1.21, "slope_cm-1_per_GPa": 4.2, "kinetic_energy_and_motion": "O 97%"}, {"frequency_cm-1": 608, "symmetry": "Ag", "allowed_in": "Raman", "gruneisen_parameter": 1.25, "slope_cm-1_per_GPa": 4.6, "kinetic_energy_and_motion": "O 98%"}, {"frequency_cm-1": 654, "symmetry": "Au", "allowed_in": "infrared", "gruneisen_parameter": 0.92, "slope_cm-1_per_GPa": 3.7, "kinetic_energy_and_motion": "O 98%; stretches Zr–O"}, {"frequency_cm-1": 660, "symmetry": "Ag", "allowed_in": "Raman", "gruneisen_parameter": 1.07, "slope_cm-1_per_GPa": 4.3, "kinetic_energy_and_motion": "O 99%; stretches Zr–O"}, {"frequency_cm-1": 708, "symmetry": "Ag", "allowed_in": "Raman", "gruneisen_parameter": 0.99, "slope_cm-1_per_GPa": 4.2, "kinetic_energy_and_motion": "O 99%; stretches Zr–O"}], "bulk_modulus_GPa": 165, "percent_change_of_axes_for_1_percent_of_volume": {"a": 0.27, "b": 0.29, "c": 0.44}}, "ground_state": {"method": "r²SCAN", "program": "dft", "energy_above_hull_meV_per_atom": 0, "magnetic_order": "antiferromagnetic", "kind_of_order_is_decided_in_this_method": false}, "notes_on_the_results": {"notes": ["A separate calculation of its harmonic spectrum, by frozen waves, found no imaginary mode at its own wavevectors.", "The remaining notes are on the crystal's structure and ground state.", "Learned potentials relaxed some other structures of this formula and put them higher, and DFT didn't calculate them, so one may still be lower.", "The magnetic order is undecided, since the lowest states are too close to rank with confidence."]}, "run_times": {"this_property": ["r²SCAN relaxation in a fixed cell, 9 runs (38 atoms, 96 k-points, spin-polarised): from 2.0 min (3 steps) to 3.7 min (5 steps) on 16 vCPUs (AMD EPYC), summing to 28 min.", "r²SCAN finite-difference Γ-point phonons with their ground state, 3 runs (38 atoms, 24 k-points, spin-polarised): 43 min to 1.7 h each on 16 vCPUs (Intel Xeon), summing to 4.0 h.", "Together these used 71 vCPU-hours."]}}